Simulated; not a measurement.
{"formula": "RbScVBr6", "space_group": "P-31c", "property": "band gap", "method": {"name": "HSE06, without phonons or spin–orbit coupling", "program": "dft", "known_error": "In our tests on 44 magnetic insulators of 3d metals, HSE06 missed the measured gap, mostly an edge of absorption, by 0.7 eV on average, and was usually too wide."}, "notes": ["The least direct gap is taken within one spin.", "Excitations within a partly filled d shell can absorb light far below this gap.", "The remaining notes are on the crystal's structure and ground state.", "r²SCAN+U+rVV10 can choose the wrong magnetic order, or give one to a crystal that really has none."], "caution": "The crystal's structure or ground state is in some doubt; see the notes after the results.", "structure": {"cell": {"a": 6.788, "c": 15.26}, "sites": [["Rb", "2b", 0, 0, 0], ["Sc", "2c", "1/3", "2/3", 0.25], ["V", "2d", "2/3", "1/3", 0.25], ["Br", "12i", 0.0003, 0.3637, 0.6503]], "relaxed_in": "r²SCAN+U+rVV10 (U = 1 eV on V)", "starting_structure": "a calculated one from the Alexandria database"}, "values": {"band_gap_eV": 3.25, "gap_type": "between opposite spins", "valence_top_at": "M", "conduction_bottom_at": "M", "least_direct_gap_eV": 3.3, "least_direct_gap_at": "M", "sizes_of_the_largest_moments_within_atomic_spheres_μB": {"V": 2.59}}, "ground_state": {"method": "r²SCAN+U+rVV10", "program": "dft", "energy_above_hull_meV_per_atom": 35, "band_gap_eV": 2.19, "magnetic_order": "ferromagnetic", "kind_of_order_is_decided_in_this_method": false}, "notes_on_the_results": {"notes": ["The valence top is in the majority spin, and the conduction bottom in the other.", "The remaining notes are on the crystal's structure and ground state.", "The magnetic order is undecided, since the lowest states are too close to rank with confidence."]}, "run_times": {"this_property": ["HSE06 single point with band energies (18 atoms, 12 k-points, bands at 2 k-points, spin-polarised): 57 s on 16 vCPUs (Intel Xeon)."]}}